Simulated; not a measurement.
{"formula": "Fe2RhPt6", "space_group": "C2/m", "property": "magnetic moments under pressure", "method": {"name": "r²SCAN, from cells of slightly less and more volume with the shape and atoms relaxed, at 0 K", "program": "dft", "known_error": "In our tests of r²SCAN on three strongly magnetic metals, the net moment's fall with pressure was within 12% of the measured one in two of them, but three times too small in YFe₂, and in 29 crystals whose d ln m/d ln V was 1 or more, another meta-GGA found no magnetic order in half, and typically differed by a factor of two in the rest."}, "notes": ["The values leave out spin–orbit coupling.", "The remaining notes are on the crystal's structure and ground state.", "r²SCAN puts the magnetic metals Cr, Fe and Co too low in energy beside many of their compounds, so one that has been made can seem unstable, most of all where that element is among its competing phases.", "The magnetic orders were compared without spin–orbit coupling, which is strong on Rh, and can change which is lowest.", "r²SCAN can give a metal moments that are too large, or that the real one lacks, and can choose the wrong order."], "values": {"log_moment_slope_with_log_volume": 0.73, "hydrostatic_bulk_modulus_GPa": 241}, "structure": {"cell": {"a": 8.682, "b": 3.892, "c": 8.234, "beta": 108.88}, "sites": [["Fe", "4i", 0.335, 0, 0.7784], ["Rh", "2a", 0, 0, 0], ["Pt", "4i", 0.0051, 0, 0.6744], ["Pt", "4i", 0.3302, 0, 0.4448], ["Pt", "4i", 0.3342, 0, 0.1046]], "relaxed_in": "r²SCAN", "starting_structure": "a calculated one from the Alexandria database"}, "ground_state": {"method": "r²SCAN", "program": "dft", "energy_above_hull_meV_per_atom": 45, "magnetic_order": "ferromagnetic"}, "notes_on_the_results": {"notes": ["With 2% less and more volume (steps of 0.02 in ln V), and the shape and atoms relaxed, in the same magnetic order, the pressure changes by +5.07 and −4.57 GPa, which is a bulk modulus of 241 GPa. Each 1% of volume changes a by 0.32%, b by 0.37% and c by 0.32%, and the angles too.", "The integral of the spin density's size, which is 1.19 μB per atom, changes by −1.47% when squeezed and by +1.43% when stretched, so d ln m/d ln V is 0.73. The net moment changes by −0.140 and +0.135 μB per formula unit."]}, "run_times": {"this_property": ["r²SCAN relaxation in a fixed cell, 9 runs (9 atoms, 675 k-points, spin-polarised): from 16 s to 92 s (both of those: 2 steps) on 16 vCPUs, summing to 8.6 min."]}}